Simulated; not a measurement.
{"formula": "SrCa2CoF8", "space_group": "P2/m", "property": "electronic permittivity and Born charges", "method": {"name": "HSE06 perturbation theory, with the ions held, on the structure from r²SCAN+U (U = 2.3 eV on Co), in its magnetic order", "program": "dft", "known_error": "In our tests of HSE06 on 15 magnetic insulators, beside four in which it gave no value or didn't finish, the electronic permittivity was typically 6% from the measured one, and no crystal's mean error was much over 10%, except in two compounds of Eu, whose values were 20 and 51% too high."}, "notes": ["The indices and the reflectance, at normal incidence, hold well below the gap and above the vibrations, and the polarisability is by Clausius and Mossotti's relation. A single permittivity is a mean over directions, and the single index and the reflectance follow from the mean electronic permittivity. The principal indices are listed lowest first, and the birefringence is their spread.", "Tensors have x along a and y in the plane of a and b, and a Born tensor is that of the atom at its site's listed position, with a row for each direction of the field. An element's sites are numbered in the structure's order.", "The structure's stability wasn't tested in HSE06.", "The remaining notes are on the crystal's structure and ground state.", "In our tests on five chlorides and bromides, the gap in r²SCAN with a U was up to 1.5 eV too narrow. We have tested no fluoride, whose gap may be several eV too narrow.", "r²SCAN+U can choose the wrong magnetic order, or give one to a crystal that really has none."], "structure": {"cell": {"a": 3.9, "b": 7.576, "c": 5.41, "beta": 92.22}, "sites": [["Sr", "1a", 0, 0, 0], ["Ca", "2l", 0.5, 0.2643, 0.5], ["Co", "1b", 0, 0.5, 0], ["F", "2m", 0.4934, 0, 0.7338], ["F", "2n", 0.4688, 0.5, 0.2313], ["F", "4o", 0.0163, 0.2749, 0.7527]], "relaxed_in": "r²SCAN+U (U = 2.3 eV on Co)", "starting_structure": "a calculated one from the Alexandria database"}, "values": {"electronic_permittivity": 2.22, "refractive_index": 1.49, "principal_refractive_indices": [1.485, 1.491, 1.493], "birefringence": 0.008, "reflectance_below_the_gap": 0.039, "electronic_polarisability_Å3_per_formula_unit": 11.0, "electronic_permittivity_tensor": [[2.22, 0, 0.01], [0, 2.22, 0], [0.01, 0, 2.22]], "born_charges_e": [{"site": "Sr", "mean": 2.42, "tensor": [[2.44, 0, 0], [0, 2.52, 0], [0.01, 0, 2.3]]}, {"site": "Ca", "mean": 2.36, "tensor": [[2.3, 0, 0.01], [0, 2.35, 0], [-0.01, 0, 2.43]]}, {"site": "Co", "mean": 2.31, "tensor": [[2.34, 0, 0.08], [0, 2.27, 0], [0.1, 0, 2.33]]}, {"site": "F1", "mean": -1.2, "tensor": [[-1.23, 0, -0.01], [0, -1.21, 0], [-0.01, 0, -1.18]]}, {"site": "F2", "mean": -1.17, "tensor": [[-1.24, 0, -0.1], [0, -1.08, 0], [-0.09, 0, -1.21]]}, {"site": "F3", "mean": -1.18, "tensor": [[-1.12, 0.01, 0.03], [0, -1.23, -0.07], [0.02, -0.09, -1.18]]}]}, "ground_state": {"method": "r²SCAN+U", "program": "dft", "energy_above_hull_meV_per_atom": 53, "magnetic_order": "antiferromagnetic"}, "run_times": {"this_property": ["HSE06 single point (24 atoms, 12 k-points, spin-polarised): 1.8 min on 16 vCPUs (AMD EPYC).", "HSE06 DFPT permittivity and Born charges with their ground state (24 atoms, 12 k-points, further k-points of its own for the field's response, spin-polarised): 4.7 min on 32 vCPUs (Intel Xeon).", "Together these used 3.0 vCPU-hours."]}}